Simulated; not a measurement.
{"formula": "Ba2MgS3", "space_group": "Pnma", "property": "relaxed structure and formation energy", "method": {"name": "r²SCAN+rVV10", "program": "dft", "known_error": "On compounds with a large volume per atom in our tests, it missed measured formation enthalpies by 0.06 eV per atom and volumes by 1.7% on average. Its competing phases and elements may have used one too. Put on one zero, their energies agreed within 0.13 meV per atom in nine of ten, but about one magnetic run in fifty ended in another state."}, "notes": ["A learned potential took the relaxation's first steps, and DFT finished it. No distortion of lower symmetry was looked for, except any that an order of spins or orbitals brings, so the crystal may be unstable against one.", "The hull is built from a list of measured and predicted phases of these elements, in the same method. Most of those were relaxed by a learned potential and then loosely by DFT, which in a few left the potential's cell as it was.", "A label such as Ba1 counts that element's sites, in the structure's order.", "The formation energy is relative to bcc Ba, hcp Mg and orthorhombic S₈.", "The gap in r²SCAN+rVV10 is typically 20 to 30% too narrow, by our tests."], "structure": {"cell": {"a": 8.872, "b": 4.317, "c": 17.153}, "sites": [["Ba", "4c", 0.0823, 0.25, 0.2136], ["Ba", "4c", 0.2335, 0.25, 0.9547], ["Mg", "4c", 0.1233, 0.25, 0.6306], ["S", "4c", 0.0043, 0.25, 0.4011], ["S", "4c", 0.1785, 0.25, 0.7705], ["S", "4c", 0.3722, 0.25, 0.5722]], "relaxed_in": "r²SCAN+rVV10", "before_relaxation": {"source": "a calculated one from the Open Quantum Materials Database", "space_group": "Pnma", "cell": {"a": 8.962, "b": 4.355, "c": 17.297}, "sites": [["Ba", "4c", 0.0812, 0.25, 0.2141], ["Ba", "4c", 0.2347, 0.25, 0.9556], ["Mg", "4c", 0.1253, 0.25, 0.6314], ["S", "4c", 0.0017, 0.25, 0.4006], ["S", "4c", 0.1793, 0.25, 0.7708], ["S", "4c", 0.3717, 0.25, 0.5722]]}}, "values": {"formation_energy_eV_per_atom": -2.199, "energy_above_hull_meV_per_atom": 0, "cohesive_energy_eV_per_atom": 4.78, "band_gap_eV": 2.64, "gap_is_direct": true, "least_direct_gap_eV": 2.64, "density_g_per_cm3": 3.99, "volume_Å3_per_atom": 27.37, "magnetic_order": "none", "dimensions_of_bonding": 3, "is_polar": false, "nearest_neighbours_Å": {"Mg–S": 2.43, "Ba–S": 3.1}, "neighbours": {"Ba1": "7 S (4 at 3.18, 2 at 3.27 and 1 at 3.29 Å)", "Ba2": "7 S at 3.10 to 3.45 Å", "Mg": "4 S (1 at 2.43, 1 at 2.45 and 2 at 2.50 Å) [MgS₄ tetrahedron, angles 103 to 120°]", "S1": "2 Mg at 2.50 Å (120° apart) and 4 Ba (1 at 3.29, 2 at 3.30 and 1 at 3.45 Å)", "S2": "1 Mg at 2.45 Å and 5 Ba (4 at 3.18 and 1 at 3.20 Å)", "S3": "1 Mg at 2.43 Å and 5 Ba (2 at 3.10, 1 at 3.24 and 2 at 3.27 Å)"}, "shortest_distances_of_other_pairs_Å": {"Ba–Mg": 3.68}, "lowest_mixture_of_other_formulas": [{"formula": "BaS", "space_group": "Fm-3m", "share_of_atoms": 0.667, "formation_energy_eV_per_atom": -2.448, "structure_is_from": "the Materials Project"}, {"formula": "MgS", "space_group": "Fm-3m", "share_of_atoms": 0.333, "formation_energy_eV_per_atom": -1.699, "structure_is_from": "the Materials Project"}], "energy_above_that_mixture_meV_per_atom": 0}, "notes_on_the_results": {"notes": ["Through its 7 S, Ba1 shares faces with 2 Ba, edges with 7 Ba and 4 Mg, and corners with 7 Ba. Through its 7 S, Ba2 shares edges with 11 Ba and 3 Mg, and corners with 3 Ba and 4 Mg. Through its 4 S, Mg shares edges with 7 Ba, and corners with 4 Ba and 2 Mg (Mg–S–Mg 120°).", "An estimate puts this formula's other structure higher. It rests on a stored DFT result in the DFT code's r²SCAN, shifted by a fit to the scale of the DFT code's r²SCAN+rVV10. Only the shift depends on a structure that a learned potential relaxed.", "The relaxed crystal is itself among the listed phases, one from OQMD.", "No moments survive from a start with parallel spins.", "The band gap is direct, at Γ."]}, "run_times": {"relaxation_and_ground_state": ["The learned potential PET-MAD, first guess at the structure, which DFT may not use (24 atoms): 9 s on 4 vCPUs (AMD EPYC).", "r²SCAN+rVV10 single point, 2 runs (24 atoms): 13 s (72 k-points) and 14 s (16 k-points, spin-polarised) on 16 vCPUs (AMD EPYC).", "r²SCAN+rVV10 relaxation (24 atoms, 16 k-points, 5 steps): 13 s on 16 vCPUs (AMD EPYC).", "r²SCAN+rVV10 single point with band energies (24 atoms, 16 k-points, bands at 32 k-points): 15 s on 16 vCPUs (AMD EPYC).", "r²SCAN+rVV10 single point with band energies (24 atoms, 16 k-points, bands at 4 k-points): 19 s on 4 vCPUs (AMD EPYC).", "Together these used 17 vCPU-minutes."]}}